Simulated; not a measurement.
{"material": "amorphous Si₇₉Mg₁₅Al₆ oxide", "family": "silicate glasses and oxynitrides", "design": {"base": "Si", "second": "Al", "second_percent": 6, "third": "Mg", "third_percent": 15, "fourth": null, "fourth_percent": 0, "nitrogen": 0}, "nominal_atomic_percent": {"Al": 2.13, "Mg": 5.32, "O": 64.54, "Si": 28.01}, "method": "One cell of this glass, which learned potentials quenched from the melt and DFT then relaxed. One cell's values scatter about the glass's. Springs kept the hot anions from pairing. So fast a quench leaves more disorder than a real glass has, and the composition may really crystallise or unmix. VASP then calculated the cells in r²SCAN+rVV10 at one k-point, without spin. A cell counts as relaxed if no force is over 0.15 eV/Å. A learned potential proposes how the ions follow a strain or a field, and directions in which it slides are pinned. That can leave one cell's modulus a fifth too high. The moduli are Voigt's averages, an upper bound. Neighbours are counted within 1.32 times the cation's usual distance to its three nearest anions, and their means are over the cations. The mean bond length averages each kind of bond's median. The formation energy is from the elements' crystals and molecules, whose runs had their own cutoff and k-meshes, with no correction. The electrons' responses are plain r²SCAN's. The spectrum is of independent electrons on a finer mesh, with the empty bands raised by HSE06's shift. Tauc's line is fitted where α is 30,000 to 200,000 per cm, and no gap is given where it ends well below the cells' lowest transitions. The index is at 633 nm, from ε∞ in a finite field, with that spectrum's dispersion.", "check_against_measurements": {"summary": "Against measurements on dense films and bulk glasses of oxides and oxynitrides, this method's mean error, and its root-mean-square error in a change, were: density 1% low and 5% (45 cases); Young's modulus 18% low and 21% (29 cases); index 1% high and 3% (34 cases); dielectric constant κ 3% low and 37% (76 cases); Tauc gap 13% low and 23% (31 cases, and 1 with no value). Over amorphous materials of all sorts, they were 1% high and 2% for 50 bond lengths, and 1% high and 13% for 53 coordination numbers. No formation energy or thermal conductivity was compared.", "properties": {"density": {"bar": "met", "least_change_taken_as_resolved": "12%"}, "Young's modulus": {"bar": "missed, with an error in a change of 21% (23% among films), against a bar of 11% and 64% for predicting no change", "least_change_taken_as_resolved": "26%"}, "refractive index": {"bar": "missed, with an error in a change of 4.1% among films, against a bar of 3.5% and 19% for predicting no change", "least_change_taken_as_resolved": "7%"}, "dielectric constant κ": {"bar": "missed, with an error in a change of 37% (45% among films), against a bar of 15% and 90% for predicting no change", "least_change_taken_as_resolved": "57%"}, "Tauc gap": {"bar": "missed, with an error in a change of 23%, against a bar of 9% and 39% for predicting no change", "least_change_taken_as_resolved": "26%"}, "mean bond length": {"bar": "missed, with an error in a change of 2.7% among films, against a bar of 2% and 22% for predicting no change", "least_change_taken_as_resolved": "4%"}, "mean coordination number": {"bar": "missed, with an error in a change of 13% (15% among films), against a bar of 10% and 69% for predicting no change", "least_change_taken_as_resolved": "17%"}}}, "atoms_in_the_cell": {"Al": 2, "Mg": 5, "O": 64, "Si": 28}, "density_g_per_cm3": 2.388, "youngs_modulus_gpa": 83.718, "mean_coordination": 4.143, "mean_bond_length_angstrom": 1.703, "formation_energy_ev_per_atom": -2.966, "bulk_modulus_gpa": 50.468, "shear_modulus_gpa": 34.212, "failures": [], "structure_from_the_learned_potential": {"cubic_cell_side_angstrom": 11.165, "positions_angstrom": {"Al": [[9.053, 6.862, 10.4], [7.441, 6.28, 5.915]], "Mg": [[9.317, 7.828, 4.358], [9.889, 1.357, 0.906], [1.954, 6.301, 3.764], [1.937, 3.332, 1.594], [2.729, 1.744, 9.454]], "O": [[4.768, 8.446, 1.216], [6.721, 3.87, 0.091], [9.311, 7.671, 8.877], [7.014, 9.902, 1.04], [7.007, 1.735, 3.993], [9.619, 10.57, 0.942], [6.209, 2.742, 6.236], [5.209, 5.832, 0.937], [0.736, 1.256, 9.831], [2.492, 8.257, 8.392], [7.421, 2.949, 8.564], [8.365, 6.063, 4.366], [9.422, 8.295, 0.387], [8.567, 8.771, 2.842], [0.784, 0.516, 3.78], [3.421, 0.041, 4.348], [2.959, 5.632, 8.092], [11.095, 3.054, 0.978], [6.902, 1.347, 10.515], [5.817, 6.812, 5.774], [4.582, 8.958, 4.876], [9.945, 5.461, 11.01], [7.393, 6.453, 10.725], [2.899, 2.947, 8.106], [8.038, 2.036, 1.563], [2.793, 1.539, 2.381], [7.058, 8.714, 8.122], [3.182, 2.148, 0.093], [7.561, 4.929, 6.948], [0.168, 7.295, 3.728], [2.425, 10.833, 8.877], [2.466, 4.382, 3.346], [2.121, 2.332, 4.857], [9.173, 9.802, 7.024], [8.896, 3.567, 3.477], [9.384, 1.991, 10.167], [8.338, 0.457, 8.323], [5.542, 9.575, 10.141], [3.488, 4.325, 5.932], [3.126, 6.849, 5.131], [4.909, 7.359, 8.819], [0.466, 9.884, 10.506], [11.108, 10.683, 8.028], [1.35, 5.026, 0.496], [2.46, 9.907, 6.343], [0.457, 9.346, 1.944], [10.588, 9.676, 4.337], [0.645, 7.543, 0.244], [2.084, 9.074, 3.879], [4.623, 9.77, 7.808], [5.18, 4.292, 8.026], [0.119, 3.752, 9.595], [2.802, 6.776, 1.81], [9.925, 0.621, 5.76], [2.977, 6.731, 10.437], [9.524, 0.953, 3.256], [6.511, 4.319, 4.084], [8.586, 7.547, 6.288], [4.996, 6.867, 3.303], [4.441, 10.961, 0.928], [10.317, 1.86, 7.762], [5.401, 2.073, 1.507], [4.518, 2.767, 4.139], [7.66, 5.394, 1.94]], "Si": [[5.607, 8.821, 8.715], [3.022, 9.669, 7.821], [7.966, 1.656, 9.304], [8.532, 9.44, 1.429], [6.754, 5.427, 0.59], [10.983, 8.976, 0.509], [8.352, 2.073, 3.192], [10.476, 0.15, 4.358], [11.06, 4.345, 11.12], [0.554, 8.83, 3.462], [6.712, 2.357, 0.612], [3.174, 9.704, 4.894], [3.347, 6.954, 8.88], [6.598, 3.78, 7.448], [8.598, 8.449, 7.648], [10.735, 2.296, 9.209], [9.717, 0.18, 7.358], [2.29, 1.067, 3.895], [4.618, 7.296, 4.854], [3.985, 1.322, 1.209], [6.032, 2.878, 4.653], [5.474, 9.73, 0.561], [1.898, 6.586, 0.424], [3.151, 3.561, 4.58], [7.889, 4.873, 3.43], [3.612, 4.236, 7.559], [4.487, 6.985, 1.806], [0.822, 10.847, 9.307]]}}, "structure_relaxed_by_dft": {"cubic_cell_side_angstrom": 11.135, "positions_angstrom": {"Al": [[9.02, 6.848, 10.386], [7.438, 6.255, 5.893]], "Mg": [[9.308, 7.821, 4.368], [9.886, 1.345, 0.91], [1.928, 6.272, 3.782], [1.928, 3.341, 1.589], [2.728, 1.734, 9.427]], "O": [[4.749, 8.425, 1.238], [6.695, 3.853, 0.069], [9.323, 7.658, 8.872], [6.982, 9.897, 1.05], [7.003, 1.719, 3.981], [9.615, 10.509, 0.92], [6.177, 2.722, 6.228], [5.166, 5.805, 0.921], [0.736, 1.258, 9.803], [2.48, 8.237, 8.343], [7.403, 2.933, 8.546], [8.358, 6.054, 4.344], [9.358, 8.261, 0.41], [8.538, 8.778, 2.868], [0.794, 0.517, 3.783], [3.443, 0.048, 4.315], [2.931, 5.603, 8.093], [11.065, 3.039, 0.978], [6.863, 1.32, 10.481], [5.813, 6.78, 5.766], [4.595, 8.927, 4.85], [9.889, 5.442, 11.001], [7.351, 6.441, 10.672], [2.886, 2.921, 8.06], [8.019, 2.018, 1.54], [2.777, 1.554, 2.377], [7.057, 8.672, 8.114], [3.169, 2.168, 0.09], [7.555, 4.901, 6.921], [0.169, 7.271, 3.706], [2.434, 10.807, 8.855], [2.46, 4.373, 3.341], [2.132, 2.327, 4.875], [9.161, 9.768, 6.994], [8.884, 3.56, 3.44], [9.356, 1.974, 10.148], [8.316, 0.441, 8.299], [5.52, 9.532, 10.119], [3.515, 4.328, 5.915], [3.113, 6.841, 5.139], [4.891, 7.325, 8.787], [0.465, 9.858, 10.468], [11.096, 10.665, 7.983], [1.335, 5.025, 0.494], [2.469, 9.909, 6.312], [0.47, 9.35, 1.942], [10.575, 9.645, 4.34], [0.602, 7.54, 0.265], [2.096, 9.05, 3.861], [4.628, 9.733, 7.774], [5.169, 4.283, 8.025], [0.11, 3.755, 9.569], [2.774, 6.765, 1.817], [9.871, 0.633, 5.727], [2.946, 6.756, 10.419], [9.517, 0.944, 3.213], [6.511, 4.3, 4.085], [8.587, 7.508, 6.285], [4.98, 6.813, 3.3], [4.402, 10.936, 0.913], [10.279, 1.86, 7.737], [5.387, 2.069, 1.51], [4.511, 2.755, 4.11], [7.616, 5.383, 1.92]], "Si": [[5.6, 8.783, 8.693], [3.024, 9.652, 7.79], [7.939, 1.636, 9.283], [8.487, 9.406, 1.437], [6.713, 5.409, 0.566], [10.912, 8.997, 0.521], [8.338, 2.06, 3.166], [10.45, 0.148, 4.34], [11.018, 4.338, 11.097], [0.567, 8.808, 3.447], [6.689, 2.343, 0.6], [3.19, 9.682, 4.867], [3.324, 6.936, 8.86], [6.58, 3.763, 7.433], [8.6, 8.419, 7.637], [10.702, 2.297, 9.184], [9.692, 0.183, 7.326], [2.297, 1.074, 3.893], [4.612, 7.265, 4.847], [3.965, 1.331, 1.207], [6.021, 2.856, 4.641], [5.443, 9.708, 0.567], [1.864, 6.594, 0.434], [3.156, 3.557, 4.573], [7.873, 4.865, 3.407], [3.604, 4.224, 7.544], [4.457, 6.957, 1.808], [0.826, 10.819, 9.273]]}}, "run_times": ["melt and quench on the learned potential PET-MAD-S 1.6 (with VASP's single points, to correct its pressure), 6 runs (99 to 101 atoms): 2,895 to 7,710 s each on 4 vCPUs (AMD EPYC, Intel Xeon).", "r²SCAN+rVV10 relaxation in VASP, 6 runs (99 to 101 atoms): 273 to 766 s each on 16 vCPUs (AMD EPYC).", "r²SCAN response to a field in VASP, 4 runs (99 to 101 atoms): 953 to 3,322 s each on 16 vCPUs (AMD EPYC).", "r²SCAN+rVV10 force constants in VASP, 4 runs (99 to 101 atoms): 433 to 880 s each on 16 vCPUs (AMD EPYC).", "r²SCAN+rVV10 elastic constants in VASP, 6 runs (99 to 101 atoms): 689 to 1,094 s each on 16 vCPUs (AMD EPYC, Intel Xeon).", "HSE06 levels in VASP, 4 runs (99 to 101 atoms): 106 to 375 s each on 16 vCPUs (AMD EPYC, Intel Xeon).", "r²SCAN optical spectrum in VASP, 4 runs (99 to 101 atoms): 388 to 688 s each on 16 vCPUs (AMD EPYC, Intel Xeon).", "r²SCAN response to a field in VASP (again, by damped steps, as the Born charges had missed their sum rule) (99 atoms): 1,387 s on 16 vCPUs (AMD EPYC)."]}